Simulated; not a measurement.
{"formula": "FePtCl6", "space_group": "C2/c", "property": "refractive index and optical absorption", "method": {"name": "r²SCAN+U+rVV10 by independent particles, moved to HSE06's gap, without excitons, local fields, phonons or spin–orbit coupling", "program": "dft", "known_error": "We have no test on magnets, and in our tests on 54 other crystals with direct gaps over 1.2 eV, it missed the refractive index measured below the gap by 3% on average."}, "notes": ["In a magnet one shift for all transitions is crude, and those within an ion's own shell, which colour many such crystals, are missing. Local fields would lower the index and the absorption most for light polarised perpendicular to its layers. In our tests on four layered semiconductors, that index less the one within the layers was 0.2 to 0.6 too high, so a large birefringence may be half the real one, and a small one many times too small or of the wrong sign. If p, d or f levels of Pt form a band edge, spin–orbit coupling mixes them, which can brighten a weak or forbidden transition, though not one that parity forbids, and can shrink the spread between polarisations.", "The onsets share the error of HSE06's gap. In our tests on 44 magnetic insulators of 3d metals, HSE06 missed the measured gap, mostly an edge of absorption, by 0.7 eV on average, and was usually too wide.", "Coordinates of k are in the reciprocal axes of the conventional cell.", "The remaining notes are on the crystal's structure and ground state.", "In our tests on five chlorides and bromides, the gap in r²SCAN with a U was up to 1.5 eV too narrow.", "r²SCAN+U+rVV10 can choose the wrong magnetic order, or give one to a crystal that really has none."], "structure": {"cell": {"a": 6.1, "b": 10.672, "c": 11.333, "beta": 90.06}, "sites": [["Fe", "4e", 0, 0.0032, 0.25], ["Pt", "4e", 0, 0.3337, 0.25], ["Cl", "8f", 0.1489, 0.177, 0.1317], ["Cl", "8f", 0.1637, 0.4867, 0.1313], ["Cl", "8f", 0.1889, 0.1621, 0.6302]], "relaxed_in": "r²SCAN+U+rVV10 (U = 2.5 eV on Fe)", "starting_structure": "a calculated one from the Open Quantum Materials Database"}, "values": {"refractive_index_at_long_wavelengths": 2.17, "electronic_permittivity": 4.71, "refractive_index_at_589_nm": 2.4, "refractive_index_at_589_nm_by_polarisation": {"at 36° from c": 2.32, "at 36° from a": 2.39, "along b": 2.48}, "birefringence_at_long_wavelengths": 0.072, "birefringence_at_589_nm": 0.161, "abbe_number": null, "onset_of_direct_absorption_at_1_per_μm_eV": 2.16, "onset_above_band_gap_eV": 0.02, "onset_of_direct_absorption_at_10_per_μm_eV": 3.14, "direct_absorption_at_589_nm_per_μm": 0, "efficiency_of_an_ideal_solar_cell_0.5_μm_thick_by_direct_absorption_percent": 15.0}, "ground_state": {"method": "r²SCAN+U+rVV10", "program": "dft", "energy_above_hull_meV_per_atom": 0, "magnetic_order": "antiferromagnetic"}, "notes_on_the_results": {"notes": ["Every transition is moved up by 0.61 eV, which makes the least direct gap 2.14 eV, as in HSE06. That is also its band gap.", "The transition across r²SCAN+U+rVV10's least direct gap, at a point near k = (0.21, 0.62, 0.34), is weak: its Kane energy 2|p|²/m is 0.02 eV, as a mean over polarisations. No transition at that point up to 3.0 eV higher has a mean Kane energy of 1 eV.", "Some polarisation reaches 1 per μm at 2.14 eV, and at 2.31 eV all of them do, a spread of 0.16 eV. The first polarisation lies at 29° from c and the last at 33° from c, 63° apart.", "Up to 9 eV, the mean ε₂, smoothed by 0.1 eV, has peaks of 0.76 at 2.4 eV, 4.5 at 3.9 eV, 4.8 at 4.6 eV and 5.6 at 6.1 eV.", "The mean index doesn't rise from 656 nm to 486, where it is 2.31 and 2.27, so it has no Abbe number.", "Sunlight (AM1.5G) offers 11.8 mA/cm² above the band gap of 2.14 eV, of which a film 500 nm thick on a mirror, with no reflection at its front, absorbs 8.9. With only the radiative loss of a perfect absorber with that gap, a film's efficiency would be 15.0%."]}, "run_times": {"this_property": ["HSE06 single point with band energies (16 atoms, 24 k-points, bands at 5 k-points, spin-polarised): 66 s on 16 vCPUs (AMD EPYC).", "r²SCAN+U+rVV10 single point with independent-particle optics (16 atoms, 96 k-points, 24-point k-mesh for the optics, 165 bands, k·p interpolation between the k-points, spin-polarised): 95 s on 16 vCPUs (Intel Xeon).", "r²SCAN+U+rVV10 single point with independent-particle optics (16 atoms, 96 k-points, 1 k-point for the optics, 48 empty bands, spin-polarised): 59 s on 16 vCPUs (AMD EPYC).", "Together these used 59 vCPU-minutes."]}}